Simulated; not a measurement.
{"formula": "C12H22Br2", "space_group": "C2/c", "property": "spin–orbit splittings at the band edges", "method": {"name": "r²SCAN with spin–orbit coupling", "program": "dft", "known_error": "In our tests on 11 semiconductors with no atom heavier than tellurium, r²SCAN's split-off energies were typically 5% under the measured ones (in Carrier and Wei, arXiv:cond-mat/0403409), while its gaps are usually too narrow, and its spin splittings have had only one test against measurement (Sakano et al., arXiv:1205.3005)."}, "notes": ["The bands, and so the gap, were made self-consistent with spin–orbit coupling, with no atom moved.", "The crystal has an inversion, which with time reversal keeps every level twofold, so no band's spins are split.", "The remaining notes are on the crystal's structure and ground state.", "In a crystal of molecules, the gap in r²SCAN+rVV10 was typically 35 to 45% narrower than by G₀W₀ in our tests."], "values": {"r²SCAN_gap_without_the_coupling_eV": 2.8, "r²SCAN_gap_with_the_coupling_eV": 2.8, "valence_top_at": "Γ", "conduction_bottom_at": "Γ", "valence_spin_splitting_meV": 0, "valence_spin_splitting_coefficient_α_eV_Å": 0, "conduction_spin_splitting_meV": 0, "conduction_spin_splitting_coefficient_α_eV_Å": 0}, "structure": {"cell": {"a": 15.582, "b": 7.186, "c": 10.995, "beta": 93.26}, "sites": [["C", "8f", 0.0866, 0.1361, 0.1497], ["C", "8f", 0.143, 0.0709, 0.4949], ["C", "8f", 0.1555, 0.4169, 0.0138], ["C", "8f", 0.1695, 0.0804, 0.0888], ["C", "8f", 0.2105, 0.2488, 0.0239], ["C", "8f", 0.2274, -0.0041, 0.1931], ["H", "8f", 0.0379, 0.1955, 0.0861], ["H", "8f", 0.0595, 0.0102, 0.1878], ["H", "8f", 0.099, 0.2338, 0.2249], ["H", "8f", 0.0975, 0.0154, 0.425], ["H", "8f", 0.1114, 0.1851, 0.5407], ["H", "8f", 0.1171, 0.441, 0.0915], ["H", "8f", 0.1887, 0.4574, 0.4913], ["H", "8f", 0.1878, 0.093, 0.7478], ["H", "8f", 0.1975, 0.1272, 0.4488], ["H", "8f", 0.22, 0.4106, 0.3362], ["H", "8f", 0.2447, 0.3956, 0.7475], ["Br", "8f", 0.0646, 0.3936, 0.8762]], "relaxed_in": "r²SCAN+rVV10", "starting_structure": "a measured one from the Crystallography Open Database"}, "ground_state": {"method": "r²SCAN+rVV10", "program": "dft", "energy_above_hull_meV_per_atom": 82, "magnetic_order": "none"}, "notes_on_the_results": {"notes": ["Without the coupling, neither edge is a threefold level that lies clear of the other bands, so no split-off energy is given.", "The remaining notes are on the crystal's structure and ground state.", "Its volume ends 5% smaller than in the measured structure from which it began. The calculation leaves out thermal and zero-point expansion."]}, "run_times": {"this_property": ["r²SCAN single point, 2 runs (72 atoms): 9 s (24 k-points) and 12 s (72 k-points) on 16 vCPUs (AMD EPYC).", "r²SCAN single point with band energies, 2 runs (72 atoms, 24 k-points): 9 s (bands at 5 k-points) and 20 s (bands at 44 k-points) on 16 vCPUs (AMD EPYC).", "r²SCAN+SOC single point with band energies (72 atoms, 24 k-points, with a search for the band edges over many further k-points): 29 s on 16 vCPUs (AMD EPYC).", "Together these used 21 vCPU-minutes."]}}